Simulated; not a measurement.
{"formula": "GaAlO3", "space_group": "R32", "property": "vacancy", "of": {"defect": "Ga vacancy", "charge": 0}, "method": {"name": "r²SCAN supercell, relaxed in a fixed cell", "program": "dft", "known_error": "In 25 pure metals the vacancy's energy was 0.3 eV from the measured one on average and up to 1.1 eV off, and five vacancies other than O's in compounds with a gap were 0.2 to 1.1 eV too low; no alloy or metallic compound was checked, and of magnetic compounds only two oxides, whose O vacancies were 0.3 and 0.9 eV too high."}, "notes": ["It is in a supercell of 120 atoms that repeats every 10.5 Å.", "In the compound the chemical potential of Ga is at most its element's, and wherever it is lower, the vacancy costs less by as much.", "Only the neutral defect was calculated, though in a crystal with a gap a charged one may cost less.", "The remaining notes are on the crystal's structure and ground state.", "The gap in r²SCAN is typically 20 to 30% too narrow, by our tests."], "caution": "Some of these results are doubtful; see the notes after them.", "values": {"formation_energy_with_its_atom_put_in_its_element_eV": 9.7, "the_same_with_no_atom_moved_eV": 10.83, "element_as": "α-Ga (space group Cmce)", "change_of_net_moment_muB": 3.0}, "structure": {"cell": {"a": 4.876, "c": 13.212}, "sites": [["Ga", "6c", 0, 0, 0.1043], ["Al", "6c", 0, 0, 0.3971], ["O", "9d", 0.3165, 0, 0], ["O", "9e", 0.7055, 0, 0.5]], "relaxed_in": "r²SCAN", "starting_structure": "an ordered model of a disordered alloy, made by putting other elements into a structure from the Materials Project or the Crystallography Open Database and relaxing it with the learned potential PET-OMat"}, "ground_state": {"method": "r²SCAN", "program": "dft", "energy_above_hull_meV_per_atom": 20, "magnetic_order": "none"}, "notes_on_the_results": {"notes": ["Relaxing moves the nearest atoms: 6 O by 0.14 Å outwards on average.", "The crystal's gap in r²SCAN is 4.96 eV, and the vacancy leaves 3.0 empty states in it, about 0.9 eV above the valence band. Its filled levels lie up to about 0.3 eV above the valence band.", "Many real oxides, nitrides and halides trap a hole on one or two anions beside a cation's vacancy, and a functional without exact exchange tends to spread it. So such a vacancy's empty levels may lie much deeper in the gap, and nothing here shows that it is a shallow acceptor.", "A learned potential (PET-OMat) gave DFT its first guess. It also pushed the atoms around this vacancy to look for other minima, and the lowest that it reached in that way led DFT to a higher form. Four further starting structures for DFT had a new bond between two of the vacancy's anions. Those gave no clearly lower form. Also relaxed: the same site from a pushed guess, 0.37 eV higher (its largest move is O's 0.89 Å, its shortest new contact is O–O at 1.50 Å and its highest filled level lies about 0.6 eV above the valence band); the same site from a starting structure with bonded anions, 0.40 eV higher (its largest move is O's 1.70 Å, its shortest new contact is O–O at 1.37 Å and its highest filled level lies about 1.2 eV above the valence band); the same site from a starting structure with bonded anions, 1.05 eV higher (its largest move is O's 1.44 Å, its shortest new contact is O–O at 1.43 Å and its highest filled level lies about 0.8 eV above the valence band); the same site from a starting structure with bonded anions, 1.88 eV higher."]}, "run_times": {"this_property": ["The learned potential PET-OMat, relaxations of a supercell with a vacancy (119 atoms, 1 defect position): 45 s on 16 vCPUs (Intel Xeon).", "r²SCAN relaxation in a fixed cell, 13 runs (8 k-points): from 56 s (120 atoms, 5 steps) to 5.5 min (119 atoms, 11 steps) on 16 vCPUs, summing to 33 min.", "r²SCAN single point, 16 runs (119 atoms, spin-polarised): from 56 s (8 k-points) to 2.9 min (18 k-points) on 16 vCPUs (AMD EPYC), summing to 24 min.", "r²SCAN single point, 2 runs (10 atoms): 9 s (96 k-points) and 15 s (216 k-points) on 4 vCPUs (AMD EPYC).", "Together these used 15 vCPU-hours.", "Its runs, timed or not, include those on the perfect crystal, but not any shared ones behind its element's energy."]}}